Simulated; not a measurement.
{"formula": "YAgAl3", "space_group": "I-4m2", "property": "optical response and colour of a metal", "method": {"name": "r²SCAN", "program": "dft", "known_error": "In our tests on 21 metals, its reflectance near 633 nm missed the measured one by 4 percentage points in the median, but by 19 to 28 in copper, TiN and AuAl₂, and in an earlier test by 38 in VN."}, "notes": ["The spectrum is that of independent particles, without local fields or spin–orbit coupling. The free electrons' damping isn't calculated, but taken as 0.1 eV. The transitions between bands are smeared by 0.1 eV, and their lifetimes, which would smooth peaks and dips, are left out.", "A reflectance is a flat surface's at normal incidence, and the colour is that of its mirror reflection in daylight. They and ε are means over polarisations. The film is free-standing and has that mean ε, and the sunlight is AM1.5G. The sphere is far smaller than the wavelength, and a value for a range is a mean over photon energy.", "r²SCAN puts the filled d bands of Ag too high, so any transitions from them begin too low, in a true metal by some tenths of an eV.", "The lowest plasmon is taken as the first energy at which ε₁ rises through zero with an ε₂ under 2, or under 5 if that zero is sharp. The strongest peak of energy loss can lie far higher. Over 8 eV ε₁ often grazes zero, so the plasmon can be many eV wide, and another zero could have counted. Its energy hasn't been tested against measurement."], "caution": "The crystal's structure or ground state is in some doubt; see the notes after the results.", "values": {"unscreened_plasma_energy_of_free_electrons_eV": 4.16, "least_unscreened_plasma_energy_over_polarisations_eV": 3.36, "polarisation_of_plasmon_and_onset": "across c", "lowest_plasmon_eV": 13.7, "interband_onset_eV": null, "reflectance_percent": {"450 nm": 54, "550 nm": 55, "633 nm": 53, "650 nm": 54}, "permittivity_at_633_nm": {"ε1": 3.6, "ε2": 23}, "interband_ε2": {"0.5 eV": 50, "0.75 eV": 24, "1 eV": 28, "1.25 eV": 23, "1.5 eV": 23, "2 eV": 23, "3 eV": 22, "5 eV": 6.5}, "colour_CIELAB": {"L*": 79, "a*": 0, "b*": 0, "C*": 0}, "sunlight_absorbed_by_an_opaque_piece_percent": 43, "daylight_through_a_10_nm_film_percent": 19, "width_of_hyperbolic_range_eV": 0.0, "absorption_of_a_small_sphere_in_water_um2_per_um3": {"400 to 700 nm": 11, "700 to 1350 nm": 5.2}, "mean_interband_ε2_from_800_to_2500_nm": 26}, "structure": {"cell": {"a": 4.169, "c": 11.263}, "sites": [["Y", "2a", 0, 0, 0], ["Ag", "2c", 0, 0.5, 0.25], ["Al", "2d", 0, 0.5, 0.75], ["Al", "4e", 0, 0, 0.3896]], "relaxed_in": "r²SCAN", "starting_structure": "a calculated one from the Materials Project"}, "ground_state": {"method": "r²SCAN", "program": "dft", "energy_above_hull_meV_per_atom": 28, "magnetic_order": "none"}, "notes_on_the_results": {"notes": ["The free electrons' plasma energy is 4.16 eV (4.5 across c and 3.4 along c). The plasmon is given for light polarised across c, where the crystal conducts best. That polarisation's ε₁ first rises through zero at 0.78 eV, but with an ε₂ of 27 that is too damped to count as a plasmon. The lowest zero that is sharp, or has little loss, is the plasmon at 13.70 eV.", "For light polarised across c, the ε₂ of the transitions between bands is already over 1 at 0.3 eV, the lowest energy that is looked at, so no onset is given. A clear window, in which it stays under 1 just above the plasmon, is looked for only where the plasmon lies under 5 eV.", "The absorption of a small sphere of it in water has no strong, clear peak between 0.5 and 5 eV, but rises to 69 μm² per μm³ by 5 eV. The sphere's plasmon needs ε₁ near −3.5 and a small ε₂.", "From 2.34 eV to 2.84 eV, ε₁ is negative for one polarisation and positive for another, and that is the widest of several such stretches. But to count as hyperbolic it has to be larger in size than ε₂ in both, and no such range is 0.05 eV wide. Within that stretch it comes nearest at 2.52 eV, where ε is 1.3 + 20i across c and −0.70 + 20i along c.", "The remaining notes are on the crystal's structure and ground state.", "Another structure of this formula, one built by analogy with a form of CeAgAl₃, in space group I4mm, lies 22 meV per atom below the crystal."]}, "run_times": {"this_property": ["r²SCAN single point with independent-particle optics (5 atoms, 800 k-points, 400-point k-mesh for the optics, 54 bands, k·p interpolation between the k-points): 26 s on 4 vCPUs (AMD EPYC)."]}}